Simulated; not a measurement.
{"formula": "Ca6Ag16P", "space_group": "Im-3m", "property": "relaxed structure and formation energy", "method": {"name": "r²SCAN", "program": "dft", "known_error": "On alloys and other crystals with few anions or none in our tests, it missed measured formation enthalpies by 0.05 eV per atom and volumes by 1.5% on average. Its competing phases and elements may have used any of our builds. Put on one zero, their energies agreed within 0.13 meV per atom in nine of ten, but about one magnetic run in fifty ended in another state."}, "notes": ["A learned potential took the relaxation's first steps, and DFT finished it. No distortion of lower symmetry was looked for, except any that an order of spins or orbitals brings, so the crystal may be unstable against one.", "The hull is built from a list of measured and predicted phases of these elements, in the same method. Most of those were relaxed by a learned potential and then loosely by DFT, which in a few left the potential's cell as it was.", "In our tests the cohesive energies of 22 transition metals missed by 0.4 eV per atom on average, and a compound carries its elements' errors in proportion.", "The states at the Fermi level are averaged over about 0.1 eV.", "A label such as Ag1 counts that element's sites, in the structure's order.", "The formation energy is relative to fcc Ca, fcc Ag and black P (measured enthalpies usually start from red P or else from white P, which lies higher).", "Our list of phases has no other structure of this formula, so none was compared."], "values": {"formation_energy_eV_per_atom": -0.338, "energy_above_hull_meV_per_atom": 0, "cohesive_energy_eV_per_atom": 3.02, "band_gap_eV": 0.0, "states_at_fermi_level_per_eV_per_atom": 0.39, "unenhanced_sommerfeld_coefficient_mJ_per_K2_per_mol_of_atoms": 0.92, "density_g_per_cm3": 6.73, "volume_Å3_per_atom": 21.43, "magnetic_order": "none", "dimensions_of_bonding": 3, "is_polar": false, "nearest_neighbours_Å": {"Ag–Ag": 2.79, "Ca–P": 2.8}, "neighbours": {"Ca": "1 P at 2.80 Å and 12 Ag (4 at 3.13, 4 at 3.44 and 4 at 3.53 Å)", "Ag1": "6 Ag at 2.79 Å and 6 Ca at 3.53 Å [icosahedron]", "Ag2": "8 Ag (2 at 2.79, 4 at 2.88 and 2 at 3.18 Å) and 4 Ca (2 at 3.13 and 2 at 3.44 Å)", "P": "6 Ca at 2.80 Å [PCa₆ octahedron]"}, "shortest_distances_of_other_pairs_Å": {"Ca–Ca": 3.96}, "lowest_mixture_of_other_formulas": [{"formula": "Ca2Ag7", "space_group": "Cmcm", "share_of_atoms": 0.88, "formation_energy_eV_per_atom": -0.218, "structure_is_from": "the Materials Project"}, {"formula": "Ca3P2", "space_group": "C2/m", "share_of_atoms": 0.109, "formation_energy_eV_per_atom": -1.334, "structure_is_from": "OQMD"}, {"formula": "Ag", "share_of_atoms": 0.011}], "energy_above_that_mixture_meV_per_atom": -1}, "structure": {"cell": {"a": 9.953}, "sites": [["Ca", "12e", 0.2817, 0, 0], ["Ag", "8c", 0.25, 0.25, 0.25], ["Ag", "24h", 0, 0.3404, 0.3404], ["P", "2a", 0, 0, 0]], "relaxed_in": "r²SCAN", "before_relaxation": {"source": "a guess, made by putting other elements into another crystal's structure, and relaxing or resizing it with learned potentials", "space_group": "Im-3m", "cell": {"a": 9.961}, "sites": [["Ca", "12e", 0.2815, 0, 0], ["Ag", "8c", 0.25, 0.25, 0.25], ["Ag", "24h", 0, 0.3412, 0.3412], ["P", "2a", 0, 0, 0]]}}, "notes_on_the_results": {"notes": ["The relaxed crystal is itself among the listed phases, one built by analogy with a form of Ca₆Ag₁₆N.", "No lower state came from starting with parallel spins."]}, "run_times": {"relaxation_and_ground_state": ["The learned potential PET-MAD, first guess at the structure, which DFT may not use (23 atoms): 9 s on 4 vCPUs (Intel Xeon).", "r²SCAN single point, 5 runs (23 atoms): from 20 s (4×4×4 k-mesh, light settings) to 48 s (4×4×4 k-mesh, spin-polarised, light settings) on 4 vCPUs (Intel Xeon), summing to 3.1 min.", "r²SCAN relaxation (23 atoms, 5×5×5 k-mesh, 5 steps): 35 s on 16 vCPUs (AMD EPYC).", "r²SCAN single point with band energies (23 atoms, 5×5×5 k-mesh, bands at 29 k-points): 23 s on 16 vCPUs (Intel Xeon).", "Together these used 29 vCPU-minutes."]}}